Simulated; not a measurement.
{"material": "A free film of polar orthorhombic (Pca2₁) ZrO2 with (111) faces, 8 layers of cations thick, at its crystal's own lattice, with 4 × (H2O taken up) on each face of the cell, with 1 × (H⁺ taken off on the polarisation's positive face and H⁺ added on its negative one) in the cell", "series": ["A free film of polar orthorhombic (Pca2₁) ZrO2 with (111) faces, at its crystal's own lattice, with 4 × (H2O taken up) on each face of the cell, with 1 × (H⁺ taken off on the polarisation's positive face and H⁺ added on its negative one) in the cell. What changes is the thickness.", "A free film of a compound in the phase polar orthorhombic (Pca2₁) with (111) faces, 8 layers of cations thick, at its crystal's own lattice, with 4 × (H2O taken up) on each face of the cell, with 1 × (H⁺ taken off on the polarisation's positive face and H⁺ added on its negative one) in the cell. What changes is the compound.", "A free film of polar orthorhombic (Pca2₁) ZrO2 with (111) faces, 8 layers of cations thick, at its crystal's own lattice, with 4 × (H2O taken up) on each face of the cell. What changes is what cancels the polarisation's bound charge."], "method": "Plane-wave PAW DFT in VASP 6.6.1, with static nuclei and a 600 eV cutoff, on a neutral periodic film of Zr32O72H16 with 14 Å of vacuum and a dipole correction. It was cut from the crystal's r²SCAN+rVV10 structure (indexed on a cell of 5.273, 5.062 and 5.085 Å at 90.0°, 90.0° and 90.0°), with a face of 7.175 × 7.310 Å at 60.8°. Energies are on a 1×2 k-mesh that is shifted off Γ. Levels are on a 2×2 one with Γ, which can miss a band's edge, and so are HSE06's energies, as differences from r²SCAN+rVV10's. One-shot HSE06 is HSE06's energy and levels on r²SCAN+rVV10's orbitals, without self-consistency. There is no vibrational energy, substrate or electrode. The learned potential PET-MAD, with an electrostatic term of ours, relaxed 1452 arrangements of a face on 1 cut of the crystal, with the inside held, and then 48 whole films. It also relaxed 6 starts made from the forms that like films take at another thickness or strain, in a smaller cell or in a like compound. With steps from PET-MAD, r²SCAN+rVV10 relaxed 4 structures, and this is the lowest that keeps the phase. The others ended +0.01, +0.02 and +0.06 eV from it. No larger cell was searched, and no other phase unless this film or a like one fell into it. Every atom was free, with no symmetry. The other functionals' values are single points on that structure and on its crystal's. By our own marks, a film keeps its phase if at most a twentieth of its middle layers' bonds break, as few are new, and as vectors they lie within 0.35 Å of the crystal's on average. A bond that moves by over 1.2 Å counts as broken.", "known_errors": ["We have no measured energy for this sort of ending.", "The crystals' ionisation energies in HSE06, one-shot or self-consistent, against 9 from photoemission on oxides and GaN: 7% off on average (our mark is 10%), and 3 are too large in size; the changes between them are 71% off (mark 50%), and 24 of 27 go the right way. This missed our marks.", "A search with twice the effort, from another seed, found a lower form, by over 0.02 J/m², in 3 of 34 films with an ending or moved ions that keep their phase. The largest gain was 0.09 J/m², or 8% of their mean surface energy.", "The records give the forms so found, but a film with no such start may have missed as much.", "With hydrogen on the faces, the levels depend on which of several nearly tied arrangements is lowest. In 33 of our first 94 watered films with several forms, those within 0.1 eV of each other differed by over 0.5 eV in the vacuum's step, and by up to 1.9 eV, or 30% of an ionisation energy.", "In PBEsol, Quantum ESPRESSO's energies for each area differ from VASP's by 1.1% on average, in 82 of our bare films.", "On average over the 319 of our bare ZrO2 films that had both, one-shot HSE06 differs from self-consistent HSE06 by 0.2% in the energy for each area, +0.05 eV (+0.6%) in the ionisation energy and +0.12 eV (+2.4%) in the gap."], "doubts": ["Some of these results are doubtful; see the notes after them."], "thickness_at_the_crystal's_density_nm": 2.37, "r²SCAN+rVV10_phase": "Of the 137 bonds that its middle has as cut, it has broken 0, and it has made 0 new. As vectors they lie 0.02 Å from the crystal's. The coordination there is 6.8. So it keeps its phase.", "energies": {"about": "The film's energy over that of its crystal and the gases, for the area of its two faces, so it's their mean. The cell takes up 8 H2O, as free molecules at 0 K.", "surface_energy_J_per_m2": {"r²SCAN+rVV10": -0.319, "r²SCAN": -0.338, "PBEsol": -0.4, "LDA": -0.734, "one-shot HSE06": -0.178}, "the_compound's_usual_phase": "monoclinic (P2₁/c)", "the_film's_energy_over_that_phase's_crystal_and_the_gases_meV_per_cation": {"r²SCAN+rVV10": -22.2, "r²SCAN": -10.4, "PBEsol": -19.0, "LDA": -90.8, "one-shot HSE06": 30.5}, "its_own_crystal's_part_of_that_meV_per_cation": {"r²SCAN+rVV10": 34.8, "r²SCAN": 50.0, "PBEsol": 52.3, "LDA": 40.1, "one-shot HSE06": 62.4}, "coverage": "8.74 × (H2O taken up) per nm²", "energy_of_the_change_from_the_bare_film_eV": {"for": "the whole cell", "r²SCAN+rVV10": -11.424, "r²SCAN": -10.11, "PBEsol": -10.15, "LDA": -13.484, "one-shot HSE06": -8.562, "methods_agree_on_the_sign": "yes"}}, "r²SCAN+rVV10_stress": {"about": "The film's stress beyond its crystal's, as the mean of its two faces. It's positive where a face would shrink, and x is along the cell's first axis.", "surface_stress_N_per_m": {"xx": 1.17, "yy": 0.74, "xy": -0.01}}, "r²SCAN+rVV10_polarisation": {"the_crystal's_bound_charge_by_formal_charges": "0.91 e on each face of the cell (32 μC/cm²), positive on the bottom", "opposite_charge_of_the_moved_ions_e": 1, "cations'_mean_shift_against_the_anions_along_x_y_and_the_normal_A": {"in_the_crystal": [0.205, -0.115, -0.169], "in_the_film's_middle": [0.207, -0.118, -0.181]}, "about_that_shift": "The film's is the crystal's, plus the mean change in each middle cation's offset from the centre of the 8 anions that are its nearest in the unstrained crystal.", "that_shift_in_the_middle_along_the_crystal's_as_percent_of_it": 104}, "levels_eV": {"the_top's_vacuum_over_the_bottom's": {"r²SCAN+rVV10": -0.96, "r²SCAN": -0.96, "PBEsol": -0.92, "LDA": -0.92}, "about_the_edges": "Against the vacuum beside each face. The film's own edges are its last filled and first empty levels, wherever in the film they lie. The crystal's edges are those of the bulk, placed by the mean potential at the middle layers' cations, so they leave out surface states and confinement.", "the_film's_own_edges": {"r²SCAN+rVV10": {"top": {"ionisation_energy": 5.35, "electron_affinity": 0.98}, "bottom": {"ionisation_energy": 6.31, "electron_affinity": 1.95}, "gap": 4.36}, "one-shot HSE06": {"top": {"ionisation_energy": 6.1, "electron_affinity": 0.51}, "bottom": {"ionisation_energy": 7.06, "electron_affinity": 1.47}, "gap": 5.58}}, "the_crystal's_edges": {"r²SCAN+rVV10": {"top": {"ionisation_energy": 5.34, "electron_affinity": 0.96}, "bottom": {"ionisation_energy": 6.3, "electron_affinity": 1.92}, "gap": 4.39}, "one-shot HSE06": {"top": {"ionisation_energy": 6.08, "electron_affinity": 0.48}, "bottom": {"ionisation_energy": 7.05, "electron_affinity": 1.44}, "gap": 5.6}}, "change_in_the_crystal's_ionisation_energy_from_the_bare_film_as_the_faces'_mean": {"r²SCAN+rVV10": -1.6, "one-shot HSE06": -1.59, "methods_agree_on_the_sign": "yes"}}, "r²SCAN+rVV10_structure": {"about": "Coordinations are Hoppe's effective ones, with their weighted bond lengths. An anion's charge is Bader's, with its hydrogens'. A face's anions are those down to 1.2 Å under its outer layer of cations.", "space_group_within_0.05_A": "P1", "its_cut_leaves_two_like_faces": false, "the_crystal": {"coordination": 6.8, "bond_A": 2.148, "bader_charge_e": 2.68, "anions": ["4 O on 3 cations at 2.12 Å, -1.33 e", "4 O on 4 cations at 2.19 Å, -1.35 e"]}, "layers_of_cations_from_the_top": {"coordination": [6.7, 6.7, 6.8, 6.8, 6.8, 6.8, 6.7, 6.9], "bond_A": [2.148, 2.147, 2.148, 2.148, 2.148, 2.149, 2.15, 2.17], "bader_charge_e": [2.68, 2.68, 2.68, 2.68, 2.68, 2.68, 2.68, 2.68]}, "spacings_between_them_A": [2.956, 2.965, 2.967, 2.965, 2.963, 2.957, 2.948], "their_changes_from_the_crystal's_percent": [-0.3, -0.1, 0.0, 0.0, -0.1, -0.3, -0.6], "each_face's_anions_and_any_foreign_ones_inside": {"top": ["4 O on 3 cations at 2.13 Å, -1.32 e", "2 O on 4 cations at 2.18 Å, -1.34 e", "1 OH on 1 cation at 2.18 Å, -0.69 e", "2 OH on 2 cations at 2.22 Å, -0.71 e", "1 OH2 on 0 cations, -0.01 e", "2 OH2 on 1 cation at 2.36 Å, -0.00 e"], "bottom": ["4 O on 3 cations at 2.14 Å, -1.31 e", "2 O on 4 cations at 2.20 Å, -1.34 e", "1 OH on 1 cation at 2.12 Å, -0.70 e", "3 OH on 2 cations at 2.28 Å, -0.71 e", "1 OH on 3 cations at 2.29 Å, -0.69 e", "1 OH2 on 1 cation at 2.36 Å, +0.01 e"]}, "cell_A": [[7.175, 0.0, 0.0], [3.572, 6.378, 0.0], [0.0, 0.0, 42.0]], "fractional_positions": {"H": "0.7210 0.3655 0.8338; 0.6281 0.3799 0.7984; 0.9538 0.0999 0.7973; 0.8438 0.4951 0.7913; 0.1838 0.0009 0.7840; 0.3210 0.5360 0.7829; 0.8300 0.7044 0.7750; 0.3332 0.2700 0.7687; 0.6779 0.0617 0.7667; 0.9563 0.1297 0.1935; 0.7617 0.9280 0.1870; 0.3745 0.8364 0.1859; 0.8375 0.4353 0.1849; 0.5896 0.4126 0.1815; 0.0228 0.6059 0.1768; 0.2375 0.5972 0.1662", "O": "0.7636 0.3428 0.8119; 0.0661 0.9721 0.7870; 0.9124 0.5507 0.7769; 0.4568 0.4228 0.7759; 0.2757 0.1923 0.7570; 0.7378 0.9363 0.7537; 0.3389 0.8068 0.7415; 0.8192 0.2702 0.7392; 0.1472 0.6027 0.7301; 0.6954 0.6388 0.7140; 0.1550 0.1229 0.7043; 0.5203 0.2191 0.7043; 0.9399 0.9018 0.6860; 0.4188 0.5982 0.6782; 0.0068 0.4884 0.6747; 0.4909 0.9411 0.6709; 0.8223 0.2838 0.6593; 0.3491 0.3101 0.6423; 0.8139 0.8108 0.6349; 0.1922 0.8993 0.6332; 0.6056 0.5834 0.6141; 0.0713 0.2873 0.6074; 0.6669 0.1757 0.6046; 0.1542 0.6251 0.6019; 0.4801 0.9694 0.5895; 0.0093 0.9917 0.5719; 0.4715 0.4925 0.5638; 0.8531 0.5857 0.5624; 0.2628 0.2662 0.5437; 0.7293 0.9736 0.5374; 0.3272 0.8588 0.5341; 0.8134 0.3099 0.5309; 0.1404 0.6533 0.5186; 0.6693 0.6766 0.5012; 0.1316 0.1754 0.4932; 0.5119 0.2697 0.4918; 0.9216 0.9498 0.4732; 0.3888 0.6584 0.4667; 0.9875 0.5425 0.4635; 0.4733 0.9939 0.4603; 0.7996 0.3374 0.4483; 0.3294 0.3610 0.4306; 0.7919 0.8590 0.4226; 0.1697 0.9549 0.4212; 0.5797 0.6334 0.4028; 0.0472 0.3445 0.3963; 0.6484 0.2257 0.3930; 0.1326 0.6786 0.3896; 0.4599 0.0216 0.3780; 0.9891 0.0464 0.3599; 0.4527 0.5416 0.3520; 0.8238 0.6417 0.3507; 0.2359 0.3162 0.3328; 0.7058 0.0306 0.3255; 0.3099 0.9099 0.3226; 0.7931 0.3622 0.3189; 0.1163 0.7089 0.3098; 0.6496 0.7354 0.2887; 0.1125 0.2285 0.2815; 0.4695 0.3304 0.2809; 0.8933 0.9983 0.2613; 0.3418 0.7411 0.2584; 0.9773 0.6020 0.2532; 0.4494 0.0468 0.2467; 0.7495 0.4101 0.2455; 0.3066 0.4191 0.2195; 0.7746 0.9061 0.2097; 0.0846 0.0611 0.2072; 0.4438 0.7106 0.1986; 0.9080 0.5008 0.1960; 0.6845 0.2657 0.1860; 0.0939 0.6945 0.1728", "Zr": "0.0207 0.9423 0.7305; 0.5005 0.4851 0.7265; 0.0097 0.4184 0.7264; 0.4825 0.9655 0.7213; 0.6840 0.6197 0.6588; 0.6685 0.1135 0.6574; 0.1618 0.1635 0.6539; 0.1513 0.6522 0.6530; 0.3433 0.3055 0.5885; 0.3303 0.7942 0.5862; 0.8210 0.8473 0.5846; 0.8097 0.3360 0.5815; 0.0020 0.9884 0.5181; 0.9910 0.4780 0.5155; 0.4809 0.5317 0.5135; 0.4698 0.0202 0.5112; 0.6623 0.6727 0.4474; 0.6510 0.1615 0.4450; 0.1407 0.2156 0.4431; 0.1295 0.7045 0.4405; 0.3223 0.3565 0.3771; 0.3108 0.8461 0.3742; 0.8015 0.9011 0.3724; 0.7898 0.3874 0.3699; 0.9825 0.0380 0.3057; 0.9711 0.5334 0.3048; 0.4637 0.5829 0.3022; 0.4490 0.0719 0.2994; 0.6460 0.7170 0.2363; 0.6261 0.2183 0.2339; 0.1179 0.2930 0.2339; 0.1294 0.7537 0.2272"}}, "notes_on_the_results": {"doubts": ["Some of its molecules are on no cation, and can turn at little cost, so its levels and the vacuum's step are those of just one of many nearly tied arrangements."]}, "run_times": ["a crystal's r²SCAN+rVV10 relaxation in VASP, with steps from PET-MAD, 2 runs (12 atoms): 274 to 1,361 s each on 16 vCPUs (AMD EPYC).", "a search of the faces with the learned potential PET-MAD, 5 runs (96 to 120 atoms): 288 to 1,461 s each on 16 vCPUs (AMD EPYC, Intel Xeon).", "a film's r²SCAN+rVV10 relaxation in VASP, with steps from PET-MAD, 11 runs (96 to 120 atoms): 1,253 to 3,536 s each on 32 vCPUs (AMD EPYC, Intel Xeon).", "relaxations with the learned potential PET-MAD, 3 runs (96 to 120 atoms): 54 to 88 s each on 8 vCPUs (AMD EPYC, Intel Xeon).", "a film's single points in VASP, in r²SCAN+rVV10, r²SCAN, PBEsol and the LDA, with Bader's charges by critic2, 2 runs (96 to 120 atoms): 1,956 to 3,045 s each on 32 vCPUs (AMD EPYC).", "a film's one-shot HSE06 single point in VASP, after one in r²SCAN+rVV10, 2 runs (96 to 120 atoms): 1,969 to 3,810 s each on 32 vCPUs (AMD EPYC, Intel Xeon).", "a crystal's single points in VASP, in r²SCAN+rVV10, r²SCAN, PBEsol and the LDA, with Bader's charges by critic2 (12 atoms): 209 s on 8 vCPUs (Intel Xeon).", "a crystal's one-shot HSE06 single point in VASP, after one in r²SCAN+rVV10, 3 runs (12 atoms): 171 to 297 s each on 8 vCPUs (AMD EPYC).", "a crystal's single points in VASP, in r²SCAN+rVV10, r²SCAN, PBEsol and the LDA, with Bader's charges by critic2, 2 runs (12 atoms): 179 to 240 s each on 16 vCPUs (AMD EPYC).", "a molecule's r²SCAN+rVV10 relaxation in VASP, and its single points in the other functionals (3 atoms): 457 s on 16 vCPUs (AMD EPYC)."]}